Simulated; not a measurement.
{"formula": "Th2Se5", "space_group": "Pbcn", "property": "point defect", "of": {"defect": "Se vacancy", "site": ["Se", "8d", 0.1325, 0.3927, 0.1162]}, "method": {"name": "HSE06 supercell at one k-point, with the atoms held where r²SCAN left them after a search in PBEsol, and corrected for its size", "program": "VASP 6.6.1, with our DFT code for the band gap and the permittivities, and pydefect 0.10.1 for the correction", "known_error": "Seven anion vacancies' levels were 0.5 eV from measured ones on average."}, "caution": "Some of these results are doubtful; see the notes after them.", "structure": {"cell": {"a": 8.029, "b": 10.722, "c": 8.041}, "sites": [["Th", "8d", 0.262, 0.1471, -0.0129], ["Se", "4c", 0, 0.7496, 0.25], ["Se", "8d", 0.11, 0.1021, 0.3596], ["Se", "8d", 0.1325, 0.3927, 0.1162]], "relaxed_in": "r²SCAN", "starting_structure": "a measured one from the Crystallography Open Database"}, "values": {"host_band_gap_eV": 1.36, "stable_charges": [0], "transition_levels": []}, "ground_state": {"method": "r²SCAN", "program": "our DFT code", "energy_above_hull_meV_per_atom": 0, "magnetic_order": "none"}, "notes_on_the_results": {"notes": ["Charges from +2 to −2 were calculated, in a supercell of 56 atoms whose images lie 11.4 Å apart. There, at one mean-value k-point, away from Γ, VASP relaxed 13 defect structures with PBEsol, and then, with r²SCAN, the best at each charge that the defect held. A relaxation stops, often at its first step in the second functional, once it is predicted to gain under 4 meV more in the first or 8 meV in the second, and that gain is counted. One that runs out of steps may have up to 50 meV left. The size correction (after Kumagai and Oba) uses a static permittivity of 19 to 90 by axis. Of three sites it is on the one that is lowest at a charge of 0, by 0.00 and 2.46 eV in PBEsol. Its other charges were started only there, and on another site its levels may differ.", "VASP then ran HSE06 on two of the defect's structures and on the perfect cell, with the atoms held. Those are the states that were stable in r²SCAN or might become so, and the hybrid hasn't tested any other charge. The valence-band top is the perfect cell's highest level, moved by r²SCAN's step from its k-point to the true top, and the gap of 1.4 eV is HSE06's by our DFT code. These values leave out spin–orbit coupling, which narrows the ground state's gap by 0.03 eV.", "The defect is neutral at every Fermi level, with no level found in the gap. No positive state was found to be stable in the gap (though the crossing (+1/0) lies only 0.31 eV inside the valence band). No negative state was found to be stable in the gap.", "Counting from the valence-band top, the study from r²SCAN's energies, in the same gap, has no level in the gap.", "At a charge of 0, its 4 nearest Se (at first 2.92 to 3.50 Å away) move by up to 0.7 Å inwards, and its 4 nearest Th (at first 3.02 to 3.13 Å away) move about 0.1 Å outwards.", "Much of the conduction-band bottom lies on Th, whose 5f levels r²SCAN misplaces, so the defect's levels are less sure than usual.", "The remaining notes are on the crystal's structure and ground state.", "At its size, the gap in r²SCAN is typically 20 to 40% too narrow, by our tests, and can be under half the real one."]}, "run_times": {"this_property": ["Our DFT code, r²SCAN single point (28 atoms, 3×3×3 k-mesh): 20 s on 4 vCPUs (Intel Xeon).", "Our DFT code, r²SCAN single point (28 atoms, 72 k-points): 17 s on 16 vCPUs (AMD EPYC).", "Our DFT code, HSE06 single point with band energies (28 atoms, 24 k-points, bands at 4 k-points): 80 min on 32 vCPUs (Intel Xeon).", "Our DFT code, r²SCAN single point with band energies (28 atoms, 36 k-points, bands at 4 k-points): 14 s on 16 vCPUs (AMD EPYC).", "Our DFT code, r²SCAN DFPT Γ-point phonons, permittivity and Born charges with their ground state (28 atoms, 36 k-points, 800-point k-mesh for the field's response in a reduced basis): 44 min on 32 vCPUs (Intel Xeon).", "pydefect, finite-size charge corrections, 12 runs: 2 to 3 s each on 4 vCPUs, summing to 28 s.", "Its runs, timed or not, include those on the perfect crystal, and the semilocal search for the defect's structures."]}}